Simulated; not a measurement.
{"material": "amorphous SiO₂/largely crystalline HfO₂ with an oxide layer of 75% V and 25% Lu", "family": "dipole layers between amorphous silica and largely crystalline hafnia", "design": {"dopant": "Lu", "codopant": "V", "share": 75}, "added_cations_1e14_per_cm2": {"Lu": 1.81, "V": 5.44}, "method": "Learned potentials made this structure. NEP89 quenched the two films, and PET-MAD relaxed them, and then, with every mass set to 25 u, melted the middle of the stack at 5000 K, held it at 3200 K for 4.5 ps, cooled it to 1400 K in 9 ps and then to 100 K, and relaxed it. r²SCAN at 500 eV (PAW, Γ point, dipole correction) then relaxed it for up to 12 steps, towards 0.12 eV/Å. Atoms tagged 0 stayed where the potentials put them, and those tagged 2 moved as one body. The undoped stacks' and crystalline oxides' values were calculated beforehand in the DFT code, with the same PAW files. A threshold shift is the vacuum step of a blank, which is the same stack with a layer of HfO₂, less this stack's.", "check_against_measurements": "This method missed its check: for six elements, differences between mean shifts were 0.32 V off, where 0.25 was allowed and predicting no change gives 0.44. That supports a large change's direction, and not its size. The other quantities are unchecked. No measured shift was compared for Lu. No measured shift was compared for V.", "limits": "There is no silicon channel, gate metal or fixed charge, and the layer was put at the interface by hand. The potentials have no explicit long-range electrostatics. PET-MAD's energies favour large dipoles more than r²SCAN's do, so it probably exaggerates differences between layers. The slab's free faces can set its gap. The melt's height is fixed by an assumed volume for each oxide, which the added thickness mostly repeats.", "note": "This is one small glass. Its step scatters from glass to glass by 0.6 to 1.2 V, depending on the layer, so only the mean of many is a prediction. A state's shares are as the DFT code divides it among the atoms, and another division would give other shares.", "zero_of_the_shifts": "The blank only adds HfO₂ to HfO₂, which should shift nothing, yet its vacuum step lies 0.26 ± 0.05 V from that of the stack with no layer, for an unknown cause. So the zero of these shifts is unsure by about that much, and those from the blank were mostly more negative than the measured ones. This layer's mean shift is negative from the blank and positive from the stack with no layer, so the calculation doesn't show which way it moves a threshold.", "threshold_shift_of_all_cells_V": {"mean": -0.112, "standard_error": 0.066, "cells": 127, "mean_from_the_stack_with_no_layer": 0.15}, "r2SCAN": {"vacuum_step_hafnia_less_silica_eV": -0.86, "slab_gap_eV": 2.236, "highest_filled_state_shares": {"Si": 0.0, "O": 0.96, "Hf": 0.04, "V": 0.0, "Lu": 0.0}, "lowest_empty_state_shares": {"Si": 0.01, "O": 0.28, "Hf": 0.01, "V": 0.7, "Lu": 0.0}, "threshold_shift_V": -1.162, "largest_force_left_eV_per_angstrom": 0.531, "dopants": {"Lu": {"effective_coordination_number": 5.54, "oxygen_bond_angstrom": 2.214, "share_of_its_oxygens_on_Si": 0.33, "share_of_its_oxygens_on_Hf": 0.33}, "V": {"effective_coordination_number": 3.71, "oxygen_bond_angstrom": 1.71, "share_of_its_oxygens_on_Si": 0.23, "share_of_its_oxygens_on_Hf": 0.41}}, "Si_O_Si_bridges": 40, "oxygens_on_one_Si": 17, "O_O_bonds": 0}, "structure_from_the_learned_potentials": {"cell_angstrom": [10.5, 10.5, 30.0], "elements": "Si O Si O Si O Si Si O O O Si O Si O O O Si O O O O Si O Si O O O O Si O O O O O O Si Si Si Si Si O O O O O Si O O O O O O O O O Si O O O Si Si O O O Si O Si O O Si Si O O Hf Hf O O Hf O Hf O O O O Hf Hf O Hf O Hf O O Hf O O O O O Hf O Hf O O O O Hf O O O O Hf O O Hf O O Hf Hf O O Hf O Hf Hf O Hf O O O Hf O O O Hf O O O O O O Hf Hf O O O O O V O O Lu O V V O V Lu O V O O O O O V O O O O", "tags": "01010000111111011111110110011001001011101000011110000010000101001101001012122112212112211222111221112121111122121111221112221212122122122212122211111111111111111111111111", "positions_angstrom": [[3.743, 9.258, 7.383], [3.047, 4.679, 9.483], [0.996, 9.025, 6.541], [5.42, 4.177, 10.56], [5.669, 6.847, 7.549], [3.729, 0.395, 7.596], [1.188, 6.043, 6.222], [9.689, 3.949, 5.991], [10.21, 9.268, 12.391], [4.33, 9.438, 18.803], [2.153, 0.102, 12.812], [8.724, 1.3, 9.447], [1.674, 6.982, 10.061], [2.144, 3.1, 12.061], [6.398, 7.084, 8.974], [0.282, 0.869, 17.211], [10.071, 0.766, 14.697], [9.612, 2.994, 11.707], [0.426, 4.701, 9.982], [8.856, 0.154, 10.561], [4.572, 6.159, 12.173], [2.519, 2.674, 13.533], [3.985, 4.706, 6.343], [2.09, 7.974, 12.621], [0.366, 10.488, 15.861], [5.349, 4.508, 5.418], [6.988, 3.467, 7.251], [8.88, 2.696, 10.294], [1.949, 10.321, 15.466], [10.188, 5.199, 8.656], [9.614, 4.097, 7.618], [8.942, 6.985, 13.525], [8.946, 6.193, 8.941], [3.477, 3.138, 6.582], [2.085, 4.843, 11.903], [4.702, 2.614, 8.664], [5.778, 5.269, 11.69], [8.623, 9.953, 20.789], [4.119, 3.5, 9.89], [4.295, 1.884, 7.279], [9.236, 2.115, 14.504], [2.595, 9.152, 6.234], [4.532, 5.652, 7.594], [8.241, 4.316, 5.285], [0.747, 9.041, 8.152], [3.271, 2.627, 10.978], [1.867, 5.403, 10.317], [8.481, 8.151, 10.533], [8.167, 4.781, 14.66], [8.18, 1.117, 6.247], [0.695, 7.567, 5.875], [9.844, 1.242, 8.256], [0.072, 10.287, 6.053], [0.232, 5.026, 5.404], [1.46, 9.535, 10.552], [2.716, 5.594, 5.818], [6.854, 4.629, 6.1], [5.634, 1.477, 6.467], [7.288, 1.22, 8.658], [6.988, 9.918, 15.252], [9.772, 1.103, 6.605], [8.795, 9.384, 11.57], [5.046, 8.304, 7.046], [3.22, 8.6, 8.776], [0.675, 2.617, 11.621], [7.766, 6.876, 9.863], [6.85, 6.189, 6.61], [1.727, 8.496, 9.381], [0.929, 5.877, 7.833], [10.278, 2.436, 5.807], [1.383, 9.34, 12.172], [7.044, 1.832, 7.162], [7.82, 2.273, 15.236], [3.079, 3.022, 22.702], [5.881, 8.422, 19.495], [1.83, 6.513, 24.288], [5.933, 4.768, 24.712], [9.567, 4.57, 21.037], [3.183, 9.971, 20.514], [0.684, 4.764, 24.715], [1.831, 3.016, 24.288], [7.707, 4.975, 19.088], [8.328, 3.015, 22.703], [4.033, 1.249, 21.07], [0.678, 4.406, 17.373], [9.742, 8.264, 23.184], [7.08, 3.016, 24.289], [1.951, 5.257, 20.107], [3.208, 3.004, 20.401], [0.686, 8.264, 24.709], [4.493, 8.268, 23.184], [5.608, 10.017, 22.899], [4.209, 0.738, 16.34], [5.695, 4.502, 18.624], [3.804, 3.784, 18.615], [0.686, 1.266, 24.711], [8.327, 6.519, 22.702], [9.103, 1.135, 20.967], [7.069, 9.684, 20.428], [3.42, 6.464, 20.614], [3.127, 4.769, 24.66], [8.33, 6.422, 17.891], [0.356, 6.512, 22.899], [1.439, 8.715, 17.771], [4.507, 8.311, 21.099], [1.34, 10.452, 20.035], [0.008, 1.212, 19.121], [9.352, 6.47, 16.165], [0.358, 3.016, 22.898], [3.077, 10.015, 22.701], [9.372, 2.901, 18.987], [9.743, 4.764, 23.185], [2.087, 8.043, 20.435], [1.269, 2.746, 19.915], [0.26, 4.575, 19.419], [9.376, 4.564, 12.187], [8.378, 1.269, 24.66], [1.829, 10.014, 24.286], [3.343, 0.9, 14.197], [3.305, 1.39, 18.66], [5.038, 2.101, 14.129], [9.743, 1.266, 23.185], [5.935, 1.266, 24.714], [7.079, 6.517, 24.287], [8.138, 3.19, 20.528], [3.128, 8.266, 24.659], [0.412, 8.457, 19.407], [3.127, 1.268, 24.654], [7.3, 7.992, 18.197], [8.374, 4.767, 24.657], [4.493, 4.767, 23.185], [9.562, 8.608, 21.109], [8.378, 8.267, 24.66], [8.327, 10.018, 22.703], [6.18, 3.354, 14.915], [5.607, 3.016, 22.9], [3.078, 6.516, 22.702], [5.936, 8.269, 24.711], [4.304, 4.657, 21.097], [0.354, 10.015, 22.899], [9.392, 9.982, 19.194], [4.495, 1.266, 23.183], [7.081, 10.016, 24.29], [5.606, 6.518, 22.897], [6.314, 7.434, 14.451], [7.515, 9.463, 12.591], [8.921, 2.173, 12.906], [9.986, 9.089, 15.805], [3.877, 2.152, 17.277], [4.163, 7.492, 16.135], [10.072, 6.594, 18.941], [3.207, 9.265, 16.935], [5.464, 3.158, 16.89], [8.232, 5.425, 13.184], [1.221, 3.826, 15.885], [10.344, 3.261, 14.959], [9.96, 7.542, 15.0], [2.882, 6.311, 13.456], [4.79, 5.208, 14.86], [6.365, 9.249, 13.974], [5.032, 6.458, 19.267], [2.523, 2.634, 16.274], [6.286, 3.058, 19.878], [1.0, 7.185, 14.757], [4.749, 9.836, 13.836], [5.456, 6.524, 15.653], [6.436, 5.725, 16.892], [2.0, 4.988, 15.053], [7.19, 6.04, 11.186], [6.533, 4.528, 12.963]]}, "structure_after_r2SCAN": {"cell_angstrom": [10.5, 10.5, 30.0], "elements": "Si O Si O Si O Si Si O O O Si O Si O O O Si O O O O Si O Si O O O O Si O O O O O O Si Si Si Si Si O O O O O Si O O O O O O O O O Si O O O Si Si O O O Si O Si O O Si Si O O Hf Hf O O Hf O Hf O O O O Hf Hf O Hf O Hf O O Hf O O O O O Hf O Hf O O O O Hf O O O O Hf O O Hf O O Hf Hf O O Hf O Hf Hf O Hf O O O Hf O O O Hf O O O O O O Hf Hf O O O O O V O O Lu O V V O V Lu O V O O O O O V O O O O", "tags": "01010000111111011111110110011001001011101000011110000010000101001101001012122112212112211222111221112121111122121111221112221212122122122212122211111111111111111111111111", "positions_angstrom": [[3.743, 9.258, 7.383], [3.041, 4.678, 9.463], [0.996, 9.025, 6.541], [5.424, 4.175, 10.516], [5.669, 6.847, 7.549], [3.729, 0.395, 7.596], [1.188, 6.043, 6.222], [9.689, 3.949, 5.991], [10.276, 9.255, 12.37], [4.339, 9.043, 18.951], [2.158, 0.248, 12.815], [8.725, 1.292, 9.44], [1.663, 7.002, 10.079], [2.122, 3.12, 12.049], [6.398, 7.084, 8.974], [0.244, 0.506, 17.193], [10.1, 0.831, 14.701], [9.601, 2.989, 11.68], [0.436, 4.695, 9.964], [8.91, 0.142, 10.536], [4.496, 6.199, 12.012], [2.493, 2.806, 13.552], [3.985, 4.706, 6.343], [2.257, 8.129, 12.689], [0.401, 10.385, 15.722], [5.349, 4.508, 5.418], [6.988, 3.467, 7.251], [8.873, 2.69, 10.267], [2.006, 10.256, 15.434], [10.188, 5.199, 8.656], [9.614, 4.097, 7.618], [8.717, 7.015, 13.38], [8.946, 6.193, 8.941], [3.477, 3.138, 6.582], [2.06, 4.852, 11.868], [4.702, 2.614, 8.664], [5.725, 5.311, 11.616], [8.654, 9.37, 20.814], [4.107, 3.5, 9.884], [4.295, 1.884, 7.279], [9.238, 2.163, 14.476], [2.595, 9.152, 6.234], [4.532, 5.652, 7.594], [8.241, 4.316, 5.285], [0.747, 9.041, 8.152], [3.268, 2.642, 10.987], [1.866, 5.416, 10.292], [8.512, 8.147, 10.531], [8.166, 4.758, 14.525], [8.18, 1.117, 6.247], [0.695, 7.567, 5.875], [9.844, 1.242, 8.256], [0.072, 10.287, 6.053], [0.232, 5.026, 5.404], [1.519, 9.571, 10.56], [2.716, 5.594, 5.818], [6.854, 4.629, 6.1], [5.634, 1.477, 6.467], [7.288, 1.22, 8.658], [7.071, 10.06, 15.184], [9.772, 1.103, 6.605], [8.849, 9.386, 11.56], [5.046, 8.304, 7.046], [3.22, 8.6, 8.776], [0.663, 2.614, 11.606], [7.774, 6.893, 9.853], [6.85, 6.189, 6.61], [1.734, 8.518, 9.395], [0.929, 5.877, 7.833], [10.278, 2.436, 5.807], [1.467, 9.428, 12.191], [7.044, 1.832, 7.162], [7.843, 2.355, 15.242], [3.068, 2.433, 22.775], [5.846, 7.912, 19.524], [1.819, 5.925, 24.361], [5.922, 4.18, 24.785], [9.514, 4.019, 21.049], [3.148, 9.369, 20.649], [0.672, 4.176, 24.788], [1.82, 2.428, 24.361], [7.832, 4.472, 18.612], [8.317, 2.427, 22.775], [3.948, 0.712, 21.059], [0.716, 3.92, 17.351], [9.731, 7.675, 23.257], [7.069, 2.428, 24.362], [1.945, 4.709, 20.013], [3.138, 2.494, 20.55], [0.675, 7.676, 24.782], [4.482, 7.68, 23.257], [5.596, 9.429, 22.972], [4.438, 0.591, 16.285], [5.845, 4.068, 18.583], [4.004, 2.98, 18.77], [0.674, 0.678, 24.784], [8.316, 5.931, 22.775], [9.128, 0.539, 21.05], [7.09, 9.101, 20.482], [3.4, 5.889, 20.657], [3.115, 4.181, 24.733], [8.377, 6.098, 17.679], [0.345, 5.924, 22.972], [1.421, 8.354, 17.795], [4.512, 7.707, 21.159], [1.348, 9.918, 20.134], [0.09, 0.675, 19.12], [9.404, 6.429, 15.987], [0.347, 2.428, 22.971], [3.066, 9.427, 22.774], [9.398, 2.322, 19.04], [9.732, 4.176, 23.258], [2.08, 7.475, 20.469], [1.244, 2.254, 19.958], [0.177, 4.074, 19.384], [9.349, 4.57, 12.083], [8.366, 0.681, 24.733], [1.818, 9.426, 24.358], [3.378, 1.009, 14.232], [2.924, 0.805, 18.27], [5.033, 2.247, 14.107], [9.732, 0.678, 23.257], [5.924, 0.678, 24.787], [7.068, 5.929, 24.36], [8.23, 2.513, 20.64], [3.116, 7.678, 24.732], [0.437, 7.929, 19.407], [3.116, 0.68, 24.726], [7.271, 7.552, 18.216], [8.363, 4.179, 24.73], [4.482, 4.179, 23.258], [9.591, 8.043, 21.152], [8.367, 7.678, 24.733], [8.316, 9.429, 22.776], [6.188, 3.449, 14.965], [5.596, 2.428, 22.973], [3.067, 5.928, 22.775], [5.925, 7.681, 24.784], [4.223, 4.108, 21.196], [0.343, 9.427, 22.971], [9.419, 9.453, 19.228], [4.484, 0.678, 23.256], [7.07, 9.428, 24.362], [5.595, 5.93, 22.97], [6.213, 7.608, 14.484], [7.571, 9.517, 12.562], [8.9, 2.178, 12.88], [10.136, 8.959, 15.46], [3.799, 1.839, 17.257], [4.285, 7.53, 16.463], [10.073, 6.109, 18.863], [3.14, 9.297, 17.103], [5.442, 3.076, 16.827], [8.152, 5.394, 13.046], [1.295, 3.667, 15.792], [10.374, 3.333, 14.812], [9.924, 7.411, 14.709], [2.87, 6.294, 13.416], [4.627, 5.41, 14.748], [6.399, 9.382, 13.934], [5.042, 5.892, 19.297], [2.631, 2.397, 16.06], [6.43, 2.78, 19.988], [0.832, 6.806, 14.255], [4.827, 10.032, 13.74], [5.424, 6.588, 15.646], [6.493, 5.538, 16.591], [2.043, 4.982, 15.258], [7.168, 6.042, 11.149], [6.437, 4.603, 12.931]]}, "run_times": ["melt and quench of 2 cells with the learned potential PET-MAD, 64 runs (170 atoms): 2,165 to 5,495 s each on 4 vCPUs (AMD EPYC, Intel Xeon).", "r²SCAN relaxation, 128 runs (170 atoms): 115 to 897 s each on 16 vCPUs (AMD EPYC, Intel Xeon).", "HSE06 single point, 4 runs (170 atoms): 672 to 1,406 s each on 16 vCPUs (AMD EPYC, Intel Xeon)."]}